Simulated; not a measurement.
{"conductor": "Mo (bcc)", "boundary": "Σ51 (1 1 10)[1-10] symmetric tilt boundary", "disorientation_deg": 16.1, "series": ["The resistance of grain boundaries in Mo (bcc): symmetric tilt about [1-10]", "The resistance of the Σ51 (1 1 10)[1-10] symmetric tilt boundary in cubic conductors"], "method": "Landauer transmission at zero bias between two semi-infinite perfect crystals, from plane-wave PAW DFT in our DFT code, in r²SCAN, PBEsol and LAK (the meta-GGA of Lebeda, Aschebrock and Kümmel), all on one structure. The junction's potential comes from a slab of 348 atoms, with about 15 Å or more of each crystal, k-points that span 38 Å or more, a Gaussian smearing of 0.1 eV and no search for lower electronic states. The program then solved that slab again with Fermi–Dirac occupations at 300 K, on k-points that it chose for an error of 1% in the resistance (62 inequivalent ones in r²SCAN, where the table of runs counts the first run's). Each crystal's potential comes from a bulk run of its own. The plane waves fade out smoothly around 450 eV in r²SCAN, 300 eV in PBEsol and 570 eV in LAK. The conductance per area, G, is averaged over the electrons' energies at 300 K, with the atoms at rest, and is summed over 353 inequivalent k-points in r²SCAN, which the program refined. With G₁ and G₂ the perfect crystals' ballistic conductances, the specific resistance is 1/G − (1/G₁ + 1/G₂)/2, a formula that takes the arriving electrons' directions to be randomised. 1 fΩ m² is 10⁻¹⁵ Ω m².", "structure_found_by": "The clean boundary is flat, ordered and at 0 K. 4,270 trials on interatomic potentials, ranked by the learned potential PET-MAD, proposed its forms. r²SCAN relaxed the best in a periodic bicrystal, whose boundaries are about 13 Å apart, and this is the lowest that ended soundly, or the simplest that ties with it. It was then set between two perfect crystals at r²SCAN's lattice, which were held at the offset of that bicrystal's grains, and r²SCAN relaxed the 25 Å between them again, in a slab with about 7 Å or more of each.", "tests": "On 15 ordered grain boundaries in 11 conductors, 25 Å of each crystal in the slab changed the resistance by at most 0.5%. Relaxing a region about 10 Å thicker around each of those boundaries changed its resistance by at most 2%. As a second code, SIESTA with TBtrans repeated 200 of our smaller ordered boundaries in PBEsol, on the same structures and by the same formula. Of those, 95 had a guest, and 183 were drawn at random. It gave no result on 2 more. Our DFT code's whole resistance differed from SIESTA's by a median 1.3%, and by at most 20%.", "lab_check": "This method missed its lab check. As a share of what measured polycrystals show for each boundary crossed, which is itself uncertain by up to twofold, the median resistance of clean coincidence boundaries was about 90% in Al, 20% in Cu and 20% in Ni. Against less certain measurements it was about 50% in Au and 80% in Mo. Aluminium's coherent twin resisted 9 times as much as in its one measurement, in each of two programs. Earlier studies by this method missed too, as real boundaries in bulk metals resisted more than the calculated ones.", "results": {"r²SCAN": {"specific_resistance_fOhm_m2": 0.604, "conductance_per_fOhm_m2": 0.708, "perfect_crystal's_ballistic_conductance_per_fOhm_m2": 1.24, "percent_of_channels_reflected": 42.8, "program's_estimate_of_the_k_sum's_error_in_the_conductance_percent": 0.7}, "PBEsol": {"specific_resistance_fOhm_m2": 0.582, "conductance_per_fOhm_m2": 0.7323, "perfect_crystal's_ballistic_conductance_per_fOhm_m2": 1.28, "percent_of_channels_reflected": 42.6, "program's_estimate_of_the_k_sum's_error_in_the_conductance_percent": 0.8}, "LAK": {"specific_resistance_fOhm_m2": 0.63, "conductance_per_fOhm_m2": 0.6814, "perfect_crystal's_ballistic_conductance_per_fOhm_m2": 1.19, "percent_of_channels_reflected": 42.9, "program's_estimate_of_the_k_sum's_error_in_the_conductance_percent": 0.8}}, "range_across_methods_as_percent_of_their_mean": 7.8, "resistivity_that_one_such_boundary_across_a_line_every_10_nm_would_add_uOhm_cm": {"r²SCAN": 6.04, "PBEsol": 5.82, "LAK": 6.3}, "copper_calculated_likewise": {"boundary": "Σ5 (210)[001] symmetric tilt boundary", "specific_resistance_fOhm_m2": {"r²SCAN": 0.142, "PBEsol": 0.14, "LAK": 0.146}, "this_boundary's_over_that": {"r²SCAN": 4.3, "PBEsol": 4.2, "LAK": 4.3}}, "the_boundary": {"about": "In r²SCAN, for the clean boundary in the periodic bicrystal. A bond joins atoms within 3.8 Å. An atom is disturbed if its neighbours lie, as a root mean square, over a tenth of the shortest bond from their places in either grain.", "lattice_constants_A": [3.151, 3.151, 3.151], "energy_J_m2": 1.812, "excess_volume_A3_per_A2": 0.17, "repeat's_area_A2": 100.3, "the_boundary's_plane_is": "a mirror", "disturbed_atoms_per_nm2": 27.9, "net_bonds_missing_per_nm2": 7.0, "shortest_distances_A": {"bicrystal": {"Mo–Mo": 2.39}, "bulk": {"Mo–Mo": 2.73}}}, "its_electrons": {"method": "r²SCAN", "percent_reflected_at_0.15_eV_below_the_Fermi_level_at_it_and_0.15_eV_above": [42, 43, 44], "least_and_most_Bader_charge_e": {"between_the_crystals": {"Mo": [-0.08, 0.13]}, "in_the_lower_crystal": {"Mo": 0.0}}}, "structure": {"repeat_in_the_plane_A": [[8.9117, 0.0, 0.0], [0.0, 11.2505, 0.0]], "lower_crystal": {"fills_the_heights_below_A": 0.398, "vectors_A": [[-4.4559, 0.0, 0.0], [0.0, -11.2505, 0.0], [2.2279, 2.206, 0.312]], "atoms_A": [["Mo", 3.342, 4.522, 6.17]]}, "atoms_between_A": [["Mo", 7.798, 9.82, 0.549], ["Mo", 3.342, 9.819, 0.551], ["Mo", 1.115, 0.775, 0.867], ["Mo", 5.569, 0.775, 0.867], ["Mo", 3.342, 2.982, 1.187], ["Mo", 7.798, 2.981, 1.185], ["Mo", 5.569, 5.184, 1.487], ["Mo", 1.114, 5.184, 1.487], ["Mo", 7.798, 7.389, 1.791], ["Mo", 3.342, 7.388, 1.793], ["Mo", 1.115, 9.601, 2.098], ["Mo", 5.569, 9.601, 2.098], ["Mo", 3.342, 0.559, 2.422], ["Mo", 7.798, 0.56, 2.419], ["Mo", 5.569, 2.759, 2.751], ["Mo", 1.115, 2.759, 2.751], ["Mo", 7.798, 4.958, 3.054], ["Mo", 3.342, 4.957, 3.058], ["Mo", 1.115, 7.162, 3.348], ["Mo", 5.569, 7.162, 3.348], ["Mo", 3.342, 9.382, 3.655], ["Mo", 7.798, 9.381, 3.646], ["Mo", 5.566, 0.342, 3.988], ["Mo", 1.118, 0.342, 3.988], ["Mo", 7.798, 2.539, 4.319], ["Mo", 3.342, 2.537, 4.33], ["Mo", 1.117, 4.73, 4.619], ["Mo", 5.567, 4.73, 4.619], ["Mo", 3.342, 6.939, 4.907], ["Mo", 7.798, 6.936, 4.898], ["Mo", 5.568, 9.165, 5.19], ["Mo", 1.116, 9.165, 5.19], ["Mo", 7.798, 0.128, 5.529], ["Mo", 3.342, 0.126, 5.553], ["Mo", 1.115, 2.318, 5.905], ["Mo", 5.569, 2.318, 5.905], ["Mo", 3.342, 4.499, 6.207], ["Mo", 7.798, 4.505, 6.187], ["Mo", 5.565, 6.712, 6.456], ["Mo", 1.119, 6.712, 6.456], ["Mo", 7.798, 8.947, 6.714], ["Mo", 3.342, 8.946, 6.733], ["Mo", 5.563, 11.163, 7.099], ["Mo", 1.121, 11.163, 7.099], ["Mo", 7.798, 2.101, 7.467], ["Mo", 3.342, 2.098, 7.509], ["Mo", 5.561, 4.276, 7.776], ["Mo", 1.123, 4.276, 7.776], ["Mo", 7.798, 6.482, 7.99], ["Mo", 3.342, 6.494, 8.014], ["Mo", 5.563, 8.723, 8.23], ["Mo", 1.121, 8.723, 8.23], ["Mo", 7.798, 10.96, 8.581], ["Mo", 3.342, 10.962, 8.681], ["Mo", 5.565, 1.901, 9.096], ["Mo", 1.119, 1.901, 9.096], ["Mo", 7.798, 4.068, 9.358], ["Mo", 3.342, 4.022, 9.41], ["Mo", 5.563, 6.247, 9.544], ["Mo", 1.121, 6.247, 9.543], ["Mo", 7.798, 8.489, 9.699], ["Mo", 3.342, 8.548, 9.772], ["Mo", 5.55, 10.775, 10.156], ["Mo", 1.134, 10.775, 10.155], ["Mo", 7.798, 1.749, 10.636], ["Mo", 3.342, 1.53, 10.966], ["Mo", 5.554, 3.857, 11.002], ["Mo", 1.13, 3.857, 11.002], ["Mo", 7.798, 6.047, 11.083], ["Mo", 3.342, 6.052, 11.091], ["Mo", 5.587, 8.287, 11.192], ["Mo", 1.098, 8.286, 11.192], ["Mo", 7.798, 10.547, 11.46], ["Mo", 5.72, 1.549, 12.651], ["Mo", 7.798, 3.756, 12.651], ["Mo", 0.963, 1.55, 12.651], ["Mo", 1.117, 5.971, 12.651], ["Mo", 5.567, 5.971, 12.651], ["Mo", 3.342, 8.18, 12.651], ["Mo", 7.798, 8.147, 12.651], ["Mo", 3.342, 3.708, 12.651], ["Mo", 4.637, 10.557, 12.651], ["Mo", 2.045, 10.557, 12.651], ["Mo", 7.798, 10.547, 13.843], ["Mo", 1.098, 8.286, 14.111], ["Mo", 5.587, 8.287, 14.111], ["Mo", 3.342, 6.052, 14.212], ["Mo", 7.798, 6.047, 14.22], ["Mo", 1.13, 3.857, 14.301], ["Mo", 5.554, 3.857, 14.301], ["Mo", 3.342, 1.53, 14.337], ["Mo", 7.798, 1.749, 14.667], ["Mo", 1.134, 10.775, 15.148], ["Mo", 5.55, 10.775, 15.147], ["Mo", 3.342, 8.548, 15.53], ["Mo", 7.798, 8.489, 15.603], ["Mo", 1.121, 6.247, 15.759], ["Mo", 5.563, 6.247, 15.759], ["Mo", 3.342, 4.022, 15.893], ["Mo", 7.798, 4.068, 15.945], ["Mo", 1.119, 1.901, 16.207], ["Mo", 5.565, 1.901, 16.207], ["Mo", 3.342, 10.962, 16.622], ["Mo", 7.798, 10.96, 16.722], ["Mo", 1.121, 8.723, 17.072], ["Mo", 5.563, 8.723, 17.072], ["Mo", 3.342, 6.494, 17.289], ["Mo", 7.798, 6.482, 17.313], ["Mo", 1.123, 4.276, 17.527], ["Mo", 5.561, 4.276, 17.527], ["Mo", 3.342, 2.098, 17.794], ["Mo", 7.798, 2.101, 17.836], ["Mo", 1.121, 11.163, 18.204], ["Mo", 5.563, 11.163, 18.204], ["Mo", 3.342, 8.946, 18.569], ["Mo", 7.798, 8.947, 18.589], ["Mo", 1.119, 6.712, 18.847], ["Mo", 5.565, 6.712, 18.847], ["Mo", 3.342, 4.499, 19.096], ["Mo", 7.798, 4.505, 19.116], ["Mo", 1.115, 2.318, 19.398], ["Mo", 5.569, 2.318, 19.398], ["Mo", 7.798, 0.128, 19.774], ["Mo", 3.342, 0.126, 19.75], ["Mo", 5.568, 9.165, 20.113], ["Mo", 1.116, 9.165, 20.113], ["Mo", 3.342, 6.939, 20.396], ["Mo", 7.798, 6.936, 20.405], ["Mo", 1.117, 4.73, 20.684], ["Mo", 5.567, 4.73, 20.684], ["Mo", 7.798, 2.539, 20.984], ["Mo", 3.342, 2.537, 20.973], ["Mo", 5.566, 0.342, 21.315], ["Mo", 1.118, 0.342, 21.315], ["Mo", 3.342, 9.382, 21.648], ["Mo", 7.798, 9.381, 21.657], ["Mo", 1.115, 7.162, 21.955], ["Mo", 5.569, 7.162, 21.955], ["Mo", 7.798, 4.958, 22.249], ["Mo", 3.342, 4.957, 22.245], ["Mo", 5.569, 2.759, 22.552], ["Mo", 1.115, 2.759, 22.552], ["Mo", 3.342, 0.559, 22.881], ["Mo", 7.798, 0.56, 22.884], ["Mo", 1.115, 9.601, 23.205], ["Mo", 5.569, 9.601, 23.205], ["Mo", 7.798, 7.389, 23.512], ["Mo", 3.342, 7.388, 23.51], ["Mo", 5.569, 5.184, 23.816], ["Mo", 1.114, 5.184, 23.816], ["Mo", 3.342, 2.982, 24.116], ["Mo", 7.798, 2.981, 24.118], ["Mo", 1.115, 0.775, 24.436], ["Mo", 5.569, 0.775, 24.436], ["Mo", 7.798, 9.82, 24.754], ["Mo", 3.342, 9.819, 24.752]], "upper_crystal": {"fills_the_heights_above_A": 24.905, "vectors_A": [[4.4559, 0.0, 0.0], [0.0, 11.2505, 0.0], [-2.2279, -2.206, 0.312]], "atoms_A": [["Mo", 5.57, 6.728, 18.821]]}}, "run_times": ["r²SCAN relaxation between two leads, in our DFT code (244 atoms): 43 s on one H200.", "r²SCAN transmission in our DFT code (348 atoms): 4,985 s on one H200.", "PBEsol transmission in our DFT code (348 atoms): 2,717 s on one H200.", "LAK transmission in our DFT code (348 atoms): 4,167 s on one H200."]}